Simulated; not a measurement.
{"formula": "La2Ta2O7F2", "space_group": "C2/m", "property": "spin–orbit splittings at the band edges", "method": {"name": "r²SCAN with spin–orbit coupling", "program": "dft", "known_error": "In our tests on 11 semiconductors with no atom heavier than tellurium, r²SCAN's split-off energies were typically 5% under the measured ones (in Carrier and Wei, arXiv:cond-mat/0403409), while its gaps are usually too narrow, and its spin splittings have had only one test against measurement (Sakano et al., arXiv:1205.3005)."}, "notes": ["The bands, and so the gap, were made self-consistent with spin–orbit coupling, with no atom moved.", "The crystal has an inversion, which with time reversal keeps every level twofold, so no band's spins are split.", "Coordinates of k are in the reciprocal axes of the conventional cell.", "The remaining notes are on the crystal's structure and ground state.", "In a wide-gap oxide of Ti, V, Nb, Ta, Mo or W, the gap in r²SCAN is typically 0 to 15% below the measured edge of absorption, by our tests."], "values": {"r²SCAN_gap_without_the_coupling_eV": 3.61, "r²SCAN_gap_with_the_coupling_eV": 3.57, "valence_top_at": "near k = (0, 0.47, 0)", "conduction_bottom_at": "zone-boundary point k = (1, 0, −0.5)", "valence_spin_splitting_meV": 0, "valence_spin_splitting_coefficient_α_eV_Å": 0, "conduction_spin_splitting_meV": 0, "conduction_spin_splitting_coefficient_α_eV_Å": 0}, "structure": {"cell": {"a": 15.532, "b": 3.915, "c": 6.719, "beta": 114.54}, "sites": [["La", "4i", 0.2991, 0, 0.3013], ["Ta", "4i", 0.0377, 0, 0.3073], ["O", "2a", 0, 0, 0], ["O", "4i", 0.0823, 0, 0.6634], ["O", "4i", 0.1757, 0, 0.4279], ["O", "4i", 0.4531, 0, 0.6588], ["F", "4i", 0.2884, 0, 0.9193]], "relaxed_in": "r²SCAN", "starting_structure": "a guess, made by putting other elements into another crystal's structure, and relaxing or resizing it with learned potentials"}, "ground_state": {"method": "r²SCAN", "program": "dft", "energy_above_hull_meV_per_atom": 0, "magnetic_order": "none"}, "notes_on_the_results": {"notes": ["Without the coupling, neither edge is a threefold level that lies clear of the other bands, so no split-off energy is given."]}, "run_times": {"this_property": ["r²SCAN+SOC single point with band energies (13 atoms, 48 k-points, with a search for the band edges over many further k-points): 18 s on 16 vCPUs (AMD EPYC)."]}}